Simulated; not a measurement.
{"formula": "Na4GeSe4·14H2O", "space_group": "C2", "property": "Bader charges", "method": {"name": "r²SCAN+rVV10, with Bader's analysis of the density", "program": "our DFT code", "known_error": "In our tests on over 100 crystals, our DFT code's and VASP's mean charges of an element differed by 0.01 e in the median, and by about 0.3 e at most, in perchlorates, where our DFT code's match a calculation with all the electrons."}, "notes": ["Sites are numbered by element in the order of the structure's list, and are given only where an element's atoms differ by 0.05 e or more.", "A Bader charge is not an oxidation state: in a salt it's usually smaller, and in an alloy it also counts how the atoms share the space.", "Our own script averages the atoms' charges, and gives any maximum of the density on a bond between two like atoms of a non-metal or metalloid to those atoms.", "The remaining notes are on the crystal's structure and ground state.", "The gap in r²SCAN+rVV10 is typically 20 to 30% too narrow, by our tests."], "values": {"mean_charges_e": {"Na": 0.89, "Ge": 1.09, "O": -1.25, "H": 0.59, "Se": -0.92}, "charges_of_unlike_sites_e": {"H1": 0.6, "H2": 0.58, "H3": 0.59, "H4": 0.63, "H5": 0.62, "H6": 0.59, "H7": 0.59, "H8": 0.58, "H9": 0.59, "H10": 0.58, "H11": 0.58, "H12": 0.58, "H13": 0.58, "H14": 0.59}, "mean_basin_volumes_Å3": {"Na": 8.3, "Ge": 15.3, "O": 19.1, "H": 2.4, "Se": 36.8}}, "structure": {"cell": {"a": 12.746, "b": 10.877, "c": 8.041, "beta": 107.72}, "sites": [["Na", "4c", 0.1445, 0, 0.5897], ["Na", "4c", 0.166, 0.7046, 0.3214], ["Ge", "2a", 0, 0.2848, 0], ["O", "4c", 0.0072, 0.9771, 0.3068], ["O", "4c", 0.0298, 0.7165, 0.8161], ["O", "4c", 0.141, 0.2142, 0.5533], ["O", "4c", 0.1416, 0.7853, 0.5787], ["O", "4c", 0.171, 0.849, 0.093], ["O", "4c", 0.187, 0.5084, 0.4781], ["O", "4c", 0.2227, 0.563, 0.1416], ["H", "4c", 0.0102, 0.8958, 0.2602], ["H", "4c", 0.0386, 0.0326, 0.2378], ["H", "4c", 0.0404, 0.6271, 0.8296], ["H", "4c", 0.0823, 0.753, 0.9201], ["H", "4c", 0.091, 0.7561, 0.6401], ["H", "4c", 0.1033, 0.2701, 0.6119], ["H", "4c", 0.1139, 0.2338, 0.4296], ["H", "4c", 0.1213, 0.4666, 0.4026], ["H", "4c", 0.1514, 0.9364, 0.0845], ["H", "4c", 0.1692, 0.5102, 0.06], ["H", "4c", 0.1805, 0.5014, 0.5943], ["H", "4c", 0.213, 0.759, 0.6594], ["H", "4c", 0.2347, 0.0978, 0.9306], ["H", "4c", 0.2481, 0.8494, 0.095], ["Se", "4c", 0.0484, 0.4107, 0.7946], ["Se", "4c", 0.1504, 0.1592, 0.1377]], "relaxed_in": "r²SCAN+rVV10", "starting_structure": "a calculated one from the Materials Project"}, "ground_state": {"method": "r²SCAN+rVV10", "program": "our DFT code", "energy_above_hull_meV_per_atom": 0, "magnetic_order": "none"}, "run_times": {"this_property": ["Our DFT code, r²SCAN+rVV10 single point with Bader charges (51 atoms, 80 k-points): 40 s on 16 vCPUs (AMD EPYC)."]}}